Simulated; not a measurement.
{"formula": "Gd2SiO5", "space_group": "C2/c", "property": "lattice thermal conductivity", "of": {"temperature_K": 600}, "method": {"name": "the phonons' Boltzmann equation with three-phonon, four-phonon and isotope scattering but none by spins, and wave-like tunnelling between branches, on forces from r²SCAN", "program": "The DFT code, phono3py 4.13 and FourPhonon 1.3, with our own scripts for the force constants", "known_error": "In our test of r²SCAN near 300 K on 7 crystals with such strongly damped phonons, it was typically a factor of 1.4 from the measured value, and mostly too low. None of those was a metal or a magnet, or held hydrogen."}, "notes": ["The crystal is taken as perfectly ordered, and any mixing of its elements on one kind of site, as in a solid solution, would usually lower the conductivity, and greatly if their masses differ widely.", "The conductivity is a mean over directions, for the perfect lattice as it is at 0 K, whether or not that survives to this temperature.", "The force constants were fitted to the forces in 70 randomly displaced supercells, with Born charges found by perturbation theory with PBEsol, on the crystal as relaxed in that.", "The forces are those of the antiferromagnetic state that was calculated, at 0 K. Heat that the spins carry is left out, and so is their scattering of phonons. That scattering would lower the lattice's part, above all where the spins are disordered. In our test at 300 K, MnF₂, MnO and MnTe, and NiO and Fe₂O₃ with a U, came out at 0.7 to 1.4 times their measured conductivities, but Cr₂O₃ at 3.4 times.", "The strongest bonds set the cubic forces' share, which says little of a loosely held atom.", "The carriers' medians are weighted by the heat that each mode carries, and that of the free path needn't be the product of the other two. These medians follow whichever modes still carry the heat, so more scattering can raise them.", "Branches are counted from the lowest at each wavevector.", "The phonons' mesh has 210 wavevectors, and a listed mode's share of the heat is that of all its equivalent wavevectors together. The modes nearest Γ also stand for the longer waves that the mesh misses, so their shares, and those of the lowest frequencies, depend on the mesh. The four-phonon rates are sampled at random, so the lifetime and share of a mode that is scattered mostly that way can be far off.", "Tunnelling between branches is in the conductivity, and is left out of the shares of the heat and of the medians.", "The grains' walls are taken to scatter every phonon. The values by axis within one grain have the bulk crystal's tunnelling.", "An element's sites are numbered in the order in which the structure lists them.", "The heat capacity and the diffusivity too are the vibrations' alone.", "Wavevectors q are in the reciprocal axes of the conventional cell.", "The remaining notes are on the crystal's structure and ground state.", "The gap in r²SCAN is typically 20 to 30% too narrow, by our tests.", "r²SCAN can choose the wrong magnetic order, or give one to a crystal that really has none."], "caution": "Some of these results are doubtful; see the notes after them.", "structure": {"cell": {"a": 14.57, "b": 6.811, "c": 10.578, "beta": 122.15}, "sites": [["Gd", "8f", 0.0369, 0.246, 0.4641], ["Gd", "8f", 0.1422, 0.1253, 0.8338], ["Si", "8f", 0.1806, 0.4102, 0.3089], ["O", "8f", 0.0181, 0.0947, 0.8978], ["O", "8f", 0.0909, 0.4966, 0.6465], ["O", "8f", 0.1186, 0.2138, 0.3174], ["O", "8f", 0.1987, 0.4367, 0.9388], ["O", "8f", 0.2049, 0.1433, 0.6729]], "relaxed_in": "r²SCAN", "starting_structure": "a calculated one from the Open Quantum Materials Database"}, "values": {"conductivity_W_per_m_K": 1.7, "conductivity_by_axis_W_per_m_K": {"a": 1.8, "b": 1.7, "c": 1.8}, "principal_conductivities_W_per_m_K": [1.6, 1.7, 1.8], "isotopically_pure_conductivity_W_per_m_K": 1.7, "conductivity_in_100_nm_grains_W_per_m_K": 1.5, "conductivity_by_axis_within_one_100_nm_grain_W_per_m_K": {"a": 1.5, "b": 1.5, "c": 1.6}, "frequency_below_which_heat_is_carried_in_100_nm_grains_cm-1": {"50%": 52, "90%": 296}, "percent_of_heat_by_the_lowest_three_branches_in_100_nm_grains": 56, "lattice_thermal_diffusivity_mm2_per_s": 0.64, "isochoric_heat_capacity_MJ_per_m3_K": 2.7, "heat_carriers": {"median_free_path_nm": 12, "median_speed_km_per_s": 2.4, "median_lifetime_ps": 3.9, "percent_of_heat_capacity_that_carries_half_the_heat": 0.54}, "frequency_below_which_heat_is_carried_cm-1": {"50%": 46, "90%": 202}, "percent_of_heat_by_frequency_cm-1": {"0 to 50": 56, "50 to 100": 25, "100 to 150": 7, "150 to 200": 3, "200 to 250": 1, "250 to 300": 1, "300 to 350": 1, "350 to 400": 1, "400 to 450": 1, "over 450": 5}, "percent_of_heat_by_branch": {"1": 25, "2": 28, "3": 10, "4": 7, "5": 3, "6": 2, "7 to 96": 25}, "modes_that_carry_the_most_heat": [{"branch": 2, "at": "q = (0, 0, 1/5)", "equivalent_wavevectors": 2, "frequency_cm-1": 23, "speed_km_per_s": 3.5, "lifetime_ps": 27, "percent_of_heat": 4.6}, {"branch": 2, "at": "q = (1/3, 0, −1/5)", "equivalent_wavevectors": 2, "frequency_cm-1": 23, "speed_km_per_s": 2.9, "lifetime_ps": 33, "percent_of_heat": 4.1}, {"branch": 1, "at": "q = (0, 1/7, 1/5)", "equivalent_wavevectors": 4, "frequency_cm-1": 28, "speed_km_per_s": 3.2, "lifetime_ps": 15, "percent_of_heat": 3.6}, {"branch": 2, "at": "q = (0, 1/7, 0)", "equivalent_wavevectors": 2, "frequency_cm-1": 21, "speed_km_per_s": 2.9, "lifetime_ps": 29, "percent_of_heat": 3.3}, {"branch": 1, "at": "q = (1/3, 0, 0)", "equivalent_wavevectors": 2, "frequency_cm-1": 26, "speed_km_per_s": 2.7, "lifetime_ps": 25, "percent_of_heat": 2.7}, {"branch": 4, "at": "q = (1/3, 0, −1/5)", "equivalent_wavevectors": 2, "frequency_cm-1": 45, "speed_km_per_s": 4.7, "lifetime_ps": 6.5, "percent_of_heat": 2.1}, {"branch": 2, "at": "q = (1/3, 0, 0)", "equivalent_wavevectors": 2, "frequency_cm-1": 29, "speed_km_per_s": 3.5, "lifetime_ps": 11, "percent_of_heat": 2.0}, {"branch": 1, "at": "q = (0, 0, 1/5)", "equivalent_wavevectors": 2, "frequency_cm-1": 21, "speed_km_per_s": 2.9, "lifetime_ps": 17, "percent_of_heat": 2.0}], "heat_capacity_weighted_anharmonic_linewidth_percent_of_frequency": 4.3, "cubic_forces_at_classical_thermal_displacements_percent_of_harmonic": 20, "four_phonon_percent_of_heat_carrying_phonons_scattering": 20, "tunnelling_percent_of_conductivity": 32}, "ground_state": {"method": "r²SCAN", "program": "dft", "energy_above_hull_meV_per_atom": 0, "magnetic_order": "antiferromagnetic"}, "notes_on_the_results": {"notes": ["The direction of the lowest principal value lies 19° from the normal to b and c.", "The conductivity would be 19% higher without four-phonon scattering, and unchanged in the relaxation-time approximation.", "Our own correction for the longest sound waves, which phono3py's mesh samples poorly, gives 12% of the conductivity.", "Tunnelling isn't calculated again for the mean values without four-phonon scattering, with one isotope of each element and in grains, but is held at 0.55 W/(m K).", "By the fitted force constants, the lowest optical mode at Γ is 40 cm⁻¹, with 74% of its kinetic energy on Gd (56% on Gd2 and 18% on Gd1) and 23% on O (14% on O4); and the lowest mode of the waves that double the cell, at q = (1, 0, 1/2), is 36 cm⁻¹, with 78% of its kinetic energy on Gd (57% on Gd2 and 21% on Gd1) and 18% on O. Under 40 cm⁻¹ the fit can be off by tens of cm⁻¹, and can hide a weak instability.", "At 600 K its phonons are strongly damped. Heat then also shifts their frequencies, which is left out, and can change the value by a third or more.", "A separate calculation of its harmonic spectrum, by frozen waves, found no imaginary mode at its own wavevectors."]}, "run_times": {"this_property": ["Drawing of randomly displaced supercells: 4 s on 4 vCPUs (Intel Xeon).", "r²SCAN single point, 74 runs (spin-polarised): from 21 s (96 atoms, 2 k-points) to 4.7 min (160 atoms, 6 k-points) on 16 vCPUs (AMD EPYC), summing to 84 min.", "PBEsol single point (32 atoms, 24 k-points, spin-polarised): 46 s on 4 vCPUs (AMD EPYC).", "PBEsol single point (32 atoms, 100 k-points, spin-polarised): 49 s on 16 vCPUs (AMD EPYC).", "PBEsol relaxation (32 atoms, 24 k-points, spin-polarised, 6 steps): 27 s on 16 vCPUs (AMD EPYC).", "PBEsol single point with band energies, 2 runs (32 atoms, 100 k-points, spin-polarised): 57 s (bands at 11 k-points) and 1.8 min (bands at 65 k-points) on 16 vCPUs (AMD EPYC).", "PBEsol DFPT permittivity and Born charges with their ground state (32 atoms, 30 k-points, spin-polarised): 12 min on 16 vCPUs (AMD EPYC).", "phono3py and FourPhonon, phonon Boltzmann transport with three-phonon scattering and randomly sampled four-phonon processes, after a fit of force constants to given forces (32 atoms, 210 three-phonon q-points): 11 min on 16 vCPUs (Intel Xeon).", "Together these used 30 vCPU-hours."]}}